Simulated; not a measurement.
{"formula": "Fe5Co4Ge", "space_group": "C2/m", "property": "plasma frequency and Fermi velocity", "method": {"name": "r²SCAN", "program": "The DFT code and BoltzTraP2 26.3.1", "known_error": "In our tests on 28 metals, its plasma frequencies missed the measured ones by 13% in the median and were mostly too high, most of all in the magnets Fe and FeSn, at 1.7 and 2.6 times the measured."}, "notes": ["BoltzTraP2 interpolated the bands from 4172 irreducible k-points. The sums over the Fermi surface are at 300 K, without spin–orbit coupling. The plasma frequency is Drude's, unscreened. All electrons are taken to have one mean free path λ, which isn't calculated. Correlations that make electrons heavier are left out.", "These are the figures of the magnetic order that is given, and can change much with that order.", "The remaining notes are on the crystal's structure and ground state.", "r²SCAN puts the magnetic metals Cr, Fe and Co too low in energy beside many of their compounds, so one that has been made can seem unstable, most of all where that element is among its competing phases.", "r²SCAN can give a metal moments that are too large, or that the real one lacks, and can choose the wrong order."], "structure": {"cell": {"a": 12.084, "b": 4.011, "c": 4.954, "beta": 105.95}, "sites": [["Fe", "2a", 0, 0, 0], ["Fe", "4i", 0.1989, 0, 0.301], ["Fe", "4i", 0.3996, 0, 0.1043], ["Co", "4i", 0.2033, 0, 0.8045], ["Co", "4i", 0.3976, 0, 0.6031], ["Ge", "2c", 0, 0, 0.5]], "relaxed_in": "r²SCAN", "starting_structure": "a calculated one from the Alexandria database"}, "values": {"plasma_frequency_eV": 4.83, "rms_fermi_velocity_1e5_m_per_s": 5.77, "resistivity_times_mean_free_path_1e-16_ohm_m2": 14.9, "lowest_plasma_frequency_eV": 4.58, "highest_plasma_frequency_eV": 5.01, "resistivity_times_mean_free_path_along_best_axis_1e-16_ohm_m2": 13.5, "resistivity_times_mean_free_path_along_worst_axis_1e-16_ohm_m2": 16.9, "spin_polarisation_of_current_percent": 88}, "ground_state": {"method": "r²SCAN", "program": "dft", "energy_above_hull_meV_per_atom": 13, "magnetic_order": "ferromagnetic"}, "notes_on_the_results": {"notes": ["The plasma frequency is 5.01 eV along b, 4.87 at 12° from a and 4.58 at 12° from the normal to the ab plane, with a root mean square of 4.83.", "The resistivity times λ is 13.5 × 10⁻¹⁶ Ω m² at 5° from c, 14.7 along b and 16.9 at 5° from the normal to the bc plane, with a harmonic mean of 14.9.", "The mean plasma frequency is 4.68 eV for the majority spin and 1.16 eV for the minority spin, which add in squares. In these sums the two spins have 0.15 and 0.16 states per eV and atom, with root-mean-square velocities of 7.95 and 1.95 × 10⁵ m/s. With one relaxation time, the current's spin polarisation is 88%, in favour of the majority spin."]}, "run_times": {"this_property": ["r²SCAN single point with band energies, 21 runs (10 atoms, 800 k-points, spin-polarised): from 30 s to 51 s (both of those: bands at 379 k-points) on 16 vCPUs (AMD EPYC), summing to 15 min.", "BoltzTraP2, band interpolation and Boltzmann transport, 3 runs (10 atoms): from 16 s (11 bands, 216 irreducible k-points) to 34 s (12 bands, 1,403 irreducible k-points) on 4 vCPUs (Intel Xeon), summing to 69 s.", "BoltzTraP2, band interpolation and Boltzmann transport (10 atoms, 12 bands, 4,172 irreducible k-points): 68 s on 32 vCPUs (Intel Xeon).", "Together these used 4.6 vCPU-hours."]}}